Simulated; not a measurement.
{"material": "amorphous Si₀.₇Ta₀.₃O₂.₁₅ on Ge", "family": "amorphous insulators on silicon, germanium and other cubic channels", "design": {"channel": "Ge", "host": "Si", "guest": "Ta", "share": 0.3, "nitrogen": 0}, "what": "one periodic stack of amorphous Si₀.₇Ta₀.₃O₂.₁₅ and Ge(001), with two interfaces", "formula": "Ta12Ge88O102Si28", "method": "A stack is periodic, with two abrupt interfaces on Ge(001), and has no native oxide, interlayer, hydrogen or fixed charge. The insulator has just enough extra anions to take the electrons of the faces' cut bonds. The insulator was melted and quenched between the faces by the learned potential PET-MAD, with every mass set to 25 u, under restraints that keep the channel whole, its back bonds free of anions, the anions apart and the film unpolarised. Then r²SCAN relaxed it for up to about eight steps at one k-point, with the channel's inner planes held, and lined up the two sides by the potentials at their atoms. The insulator's edges are medians over 6 cells of the glass alone, which PET-MAD quenched and r²SCAN relaxed. They are from PBE0 with 1/ε∞ of exact exchange, in one snapshot of PET-MAD's zero-point and 300 K vibrations. The channel's edges are HSE06's at r²SCAN's lattice, with the valence edge raised as spin–orbit coupling raises r²SCAN's. The code is our DFT code, but for the channel's lattice and spin–orbit shift and the glass's ε∞, which are VASP's.", "check_against_measurements": {"summary": "This method failed its check, against internal photoemission from one group on 12 channels and photoemission from seven groups on silicon. Between channels, a change in the insulator's conduction edge over the channel's valence edge was 0.68 eV off (root mean square), where 0.5 was allowed and predicting no change gives 0.70. A change of insulator was 0.69 eV off for electrons, against 0.64, and 0.87 for holes, against 0.92. Without silica, both were about twice as far off as predicting no change. Against internal photoemission, the conduction edges of insulators other than silica lay 0.5 eV too low on silicon, on average, and 0.5 eV too high on germanium. Barriers for holes were 0.7 eV too high on average, and Al₂O₃'s and HfO₂'s on silicon 0.9 to 2.3 eV too high. Nine of the alloy channels weren't compared, SiGe among them. The channel's gap, which the barrier for electrons subtracts, is unchecked, as are the density, the permittivity and the bonds.", "properties": {}}, "caveats": ["The potential feels no long-range field, and it sets where the ions near the interface end up, and so the interface's dipole. Melting eight pairs again in r²SCAN moved their mean barriers by up to 0.7 eV, and the standard errors leave that out.", "A stack has a gap if r²SCAN gives it over 0.3 eV at its one k-point. The others are averaged in, and the mean is unsound if they are the majority.", "By our own rule, a cell is partly crystallised if its cations' strongest Bragg peak is over half a perfect crystal's. Glassy ones have 0.15 to 0.4 of it, and some lie between.", "The hybrid's gaps of these glasses can miss those of real films by about 2 eV either way. Silica's is 9.9 eV against a measured 8.9 (Afanas'ev and Stesmans, 2000)."], "this_stack": {"electron_barrier_ev": 3.299, "hole_barrier_ev": 4.121, "r2scan_gap_at_one_k_point_ev": 0.413}, "mean_of_all_stacks": {"electron_barrier_ev": 2.737, "hole_barrier_ev": 4.68, "percent_with_a_gap": 90.0}, "partly_crystallised": false, "strongest_bragg_peak_of_the_cations": 0.232, "mean_atom_of_the_channel_faces": {"bonds_to_insulator_anions": 2.0, "bonds_to_insulator_cations": 0.0, "bonds_along_the_face": 0.0, "share_with_under_four_bonds": 0.062}, "largest_force_left_ev_angstrom": 0.112, "quench_ps": 13.8, "structure_from_learned_potential": {"lattice_angstrom": [[11.361, 0.0, 0.0], [0.0, 11.361, 0.0], [0.0, 0.0, 32.117]], "sites_fractional": [["Ge", 0.9875, 0.9814, 0.4363], ["Ge", 0.2891, 0.2922, 0.4483], ["Ge", 0.022, 0.4974, 0.4317], ["Ge", 0.2068, 0.7275, 0.4368], ["Ge", 0.5306, 0.0198, 0.4611], ["Ge", 0.7429, 0.2408, 0.4448], ["Ge", 0.5099, 0.4981, 0.4324], ["Ge", 0.7618, 0.7883, 0.4383], ["Ge", 0.1449, 0.3684, 0.393], ["Ge", 0.3857, 0.1206, 0.4071], ["Ge", 0.121, 0.8745, 0.3904], ["Ge", 0.3803, 0.6405, 0.3985], ["Ge", 0.6367, 0.3688, 0.3941], ["Ge", 0.877, 0.1296, 0.3979], ["Ge", 0.6192, 0.901, 0.3976], ["Ge", 0.8686, 0.6259, 0.4003], ["Ge", 0.0042, 0.2499, 0.3539], ["Ge", 0.2572, 0.0079, 0.3559], ["Ge", 0.9928, 0.7444, 0.3523], ["Ge", 0.2603, 0.5081, 0.3529], ["Ge", 0.4976, 0.2454, 0.3555], ["Ge", 0.7539, 0.0072, 0.3528], ["Ge", 0.5069, 0.7611, 0.3546], ["Ge", 0.7539, 0.5019, 0.3532], ["Ge", 0.125, 0.125, 0.3095], ["Ge", 0.375, 0.375, 0.3095], ["Ge", 0.125, 0.625, 0.3095], ["Ge", 0.375, 0.875, 0.3095], ["Ge", 0.625, 0.125, 0.3095], ["Ge", 0.875, 0.375, 0.3095], ["Ge", 0.625, 0.625, 0.3095], ["Ge", 0.875, 0.875, 0.3095], ["Ge", 0.0, 0.0, 0.2653], ["Ge", 0.25, 0.25, 0.2653], ["Ge", 0.0, 0.5, 0.2653], ["Ge", 0.25, 0.75, 0.2653], ["Ge", 0.5, 0.0, 0.2653], ["Ge", 0.75, 0.25, 0.2653], ["Ge", 0.5, 0.5, 0.2653], ["Ge", 0.75, 0.75, 0.2653], ["Ge", 0.125, 0.375, 0.2211], ["Ge", 0.375, 0.125, 0.2211], ["Ge", 0.125, 0.875, 0.2211], ["Ge", 0.375, 0.625, 0.2211], ["Ge", 0.625, 0.375, 0.2211], ["Ge", 0.875, 0.125, 0.2211], ["Ge", 0.625, 0.875, 0.2211], ["Ge", 0.875, 0.625, 0.2211], ["Ge", 0.0, 0.25, 0.1769], ["Ge", 0.25, 0.0, 0.1769], ["Ge", 0.0, 0.75, 0.1769], ["Ge", 0.25, 0.5, 0.1769], ["Ge", 0.5, 0.25, 0.1769], ["Ge", 0.75, 0.0, 0.1769], ["Ge", 0.5, 0.75, 0.1769], ["Ge", 0.75, 0.5, 0.1769], ["Ge", 0.125, 0.125, 0.1326], ["Ge", 0.375, 0.375, 0.1326], ["Ge", 0.125, 0.625, 0.1326], ["Ge", 0.375, 0.875, 0.1326], ["Ge", 0.625, 0.125, 0.1326], ["Ge", 0.875, 0.375, 0.1326], ["Ge", 0.625, 0.625, 0.1326], ["Ge", 0.875, 0.875, 0.1326], ["Ge", 0.999, 0.9971, 0.0874], ["Ge", 0.2506, 0.2555, 0.086], ["Ge", 0.9989, 0.505, 0.0871], ["Ge", 0.2568, 0.7441, 0.0898], ["Ge", 0.4994, 0.9995, 0.087], ["Ge", 0.7501, 0.2483, 0.0882], ["Ge", 0.4965, 0.504, 0.0865], ["Ge", 0.7494, 0.7511, 0.0854], ["Ge", 0.1221, 0.3824, 0.0417], ["Ge", 0.3779, 0.1323, 0.0427], ["Ge", 0.1339, 0.8727, 0.0471], ["Ge", 0.3429, 0.5973, 0.0425], ["Ge", 0.626, 0.3743, 0.0439], ["Ge", 0.8641, 0.1128, 0.0439], ["Ge", 0.6112, 0.8633, 0.0408], ["Ge", 0.8786, 0.6281, 0.0397], ["Ge", 0.9822, 0.2532, 0.0053], ["Ge", 0.2684, 0.9864, 0.0028], ["Ge", 0.0333, 0.7397, 0.9991], ["Ge", 0.1619, 0.4888, 0.974], ["Ge", 0.5221, 0.2354, 0.9973], ["Ge", 0.7127, 0.0149, 0.9983], ["Ge", 0.4515, 0.7489, 0.0026], ["Ge", 0.78, 0.466, 0.0003], ["O", 0.0508, 0.0461, 0.4797], ["Si", 0.2892, 0.1006, 0.7744], ["Ta", 0.5669, 0.6148, 0.6591], ["Si", 0.2041, 0.5828, 0.5814], ["O", 0.2772, 0.8899, 0.6237], ["O", 0.0835, 0.4187, 0.9323], ["O", 0.2939, 0.8378, 0.9102], ["O", 0.5323, 0.9753, 0.8168], ["Si", 0.7671, 0.6856, 0.8043], ["Si", 0.3169, 0.3692, 0.5435], ["O", 0.7967, 0.3081, 0.4904], ["O", 0.729, 0.1656, 0.5845], ["O", 0.7458, 0.1396, 0.6657], ["O", 0.159, 0.3889, 0.7104], ["O", 0.1234, 0.6387, 0.9714], ["Si", 0.363, 0.8565, 0.743], ["O", 0.7996, 0.7352, 0.9194], ["O", 0.4296, 0.7136, 0.6559], ["O", 0.1792, 0.1357, 0.8045], ["O", 0.8871, 0.9549, 0.6995], ["O", 0.146, 0.6614, 0.5457], ["O", 0.6184, 0.1251, 0.976], ["O", 0.3371, 0.6322, 0.5851], ["O", 0.6299, 0.1437, 0.7347], ["O", 0.8765, 0.3983, 0.7122], ["O", 0.5273, 0.5296, 0.61], ["Si", 0.6367, 0.2861, 0.8644], ["O", 0.0851, 0.9709, 0.6578], ["O", 0.4615, 0.7025, 0.9499], ["Si", 0.259, 0.9761, 0.9067], ["O", 0.0116, 0.9572, 0.8087], ["O", 0.4098, 0.1653, 0.7883], ["Si", 0.9281, 0.3393, 0.5099], ["O", 0.5086, 0.539, 0.8015], ["Ta", 0.7373, 0.0231, 0.7088], ["O", 0.3076, 0.959, 0.772], ["Si", 0.5969, 0.8767, 0.7877], ["O", 0.3926, 0.419, 0.8831], ["O", 0.6802, 0.7651, 0.4849], ["O", 0.9181, 0.0421, 0.8946], ["O", 0.3087, 0.4803, 0.9558], ["O", 0.9182, 0.6506, 0.5867], ["O", 0.7836, 0.3458, 0.6352], ["O", 0.2499, 0.1419, 0.7283], ["O", 0.8979, 0.1446, 0.827], ["O", 0.5212, 0.8717, 0.8978], ["Si", 0.637, 0.8745, 0.628], ["Ta", 0.7458, 0.5945, 0.8993], ["O", 0.3835, 0.2672, 0.5695], ["O", 0.164, 0.7996, 0.4828], ["O", 0.0747, 0.615, 0.7351], ["Ta", 0.5341, 0.0234, 0.872], ["O", 0.073, 0.8408, 0.7255], ["O", 0.5446, 0.191, 0.8837], ["O", 0.154, 0.0737, 0.5725], ["O", 0.4917, 0.8188, 0.7607], ["Si", 0.5916, 0.5352, 0.7576], ["O", 0.2598, 0.307, 0.5022], ["Si", 0.7976, 0.0429, 0.5759], ["O", 0.8749, 0.3515, 0.985], ["O", 0.4213, 0.4676, 0.5361], ["O", 0.4154, 0.3008, 0.7237], ["O", 0.597, 0.6413, 0.8882], ["Si", 0.1121, 0.2789, 0.9229], ["Ta", 0.0234, 0.456, 0.7356], ["O", 0.5622, 0.251, 0.6277], ["O", 0.6598, 0.7758, 0.816], ["Si", 0.1329, 0.7365, 0.7523], ["Si", 0.9878, 0.6421, 0.6306], ["Si", 0.3582, 0.3671, 0.93], ["Si", 0.4226, 0.2385, 0.6172], ["O", 0.3554, 0.3347, 0.6462], ["O", 0.0027, 0.8397, 0.9561], ["O", 0.0359, 0.8798, 0.541], ["Si", 0.8217, 0.4468, 0.6685], ["O", 0.6291, 0.1445, 0.4598], ["O", 0.074, 0.2304, 0.8781], ["O", 0.5346, 0.6662, 0.5413], ["O", 0.1399, 0.5898, 0.4474], ["O", 0.7658, 0.2458, 0.8816], ["O", 0.6958, 0.9355, 0.7584], ["Si", 0.8897, 0.5923, 0.542], ["O", 0.4735, 0.3152, 0.9531], ["O", 0.4068, 0.3931, 0.4486], ["O", 0.6168, 0.2693, 0.8149], ["O", 0.9324, 0.5297, 0.6546], ["O", 0.6265, 0.4293, 0.8737], ["O", 0.8359, 0.0303, 0.5273], ["Si", 0.9889, 0.821, 0.818], ["Si", 0.818, 0.1182, 0.8675], ["Si", 0.3932, 0.8507, 0.6484], ["O", 0.6525, 0.925, 0.6754], ["O", 0.2742, 0.7442, 0.7448], ["O", 0.5007, 0.8993, 0.619], ["Si", 0.7034, 0.2284, 0.6289], ["O", 0.5995, 0.5513, 0.4728], ["O", 0.3693, 0.1089, 0.6271], ["Ta", 0.5379, 0.2521, 0.7616], ["O", 0.1452, 0.9924, 0.8775], ["O", 0.2565, 0.269, 0.9259], ["O", 0.7505, 0.5925, 0.533], ["O", 0.7215, 0.9323, 0.594], ["Ta", 0.8918, 0.8828, 0.9176], ["O", 0.93, 0.0495, 0.5945], ["O", 0.023, 0.4087, 0.7865], ["O", 0.6606, 0.7345, 0.6348], ["O", 0.1723, 0.1909, 0.6549], ["O", 0.9882, 0.2258, 0.5303], ["O", 0.5276, 0.5941, 0.7177], ["O", 0.0018, 0.3865, 0.4692], ["O", 0.7785, 0.951, 0.954], ["O", 0.7085, 0.0253, 0.8684], ["O", 0.8851, 0.8729, 0.4532], ["Ta", 0.0584, 0.0942, 0.8412], ["O", 0.2262, 0.0273, 0.9524], ["Ta", 0.2055, 0.0467, 0.6261], ["O", 0.8806, 0.7613, 0.7912], ["Si", 0.4196, 0.7719, 0.9082], ["O", 0.9555, 0.6766, 0.5072], ["O", 0.7464, 0.5059, 0.9481], ["O", 0.1251, 0.6052, 0.6227], ["Si", 0.4565, 0.5731, 0.5681], ["O", 0.8038, 0.6007, 0.8437], ["O", 0.3694, 0.0424, 0.8846], ["O", 0.3848, 0.8877, 0.9921], ["O", 0.925, 0.4538, 0.5406], ["O", 0.3812, 0.9045, 0.6957], ["Si", 0.0727, 0.758, 0.52], ["Si", 0.64, 0.6449, 0.5082], ["O", 0.1037, 0.7489, 0.8016], ["Ta", 0.4881, 0.5368, 0.8594], ["O", 0.6137, 0.3994, 0.7481], ["Si", 0.0049, 0.882, 0.6839], ["O", 0.9729, 0.7646, 0.656], ["O", 0.0499, 0.2004, 0.9594], ["O", 0.9546, 0.8132, 0.8672], ["O", 0.2134, 0.4437, 0.5676], ["Ta", 0.2687, 0.2771, 0.6934], ["O", 0.7159, 0.6023, 0.7676], ["Ta", 0.008, 0.0528, 0.5393], ["O", 0.7065, 0.5277, 0.6725], ["O", 0.3954, 0.671, 0.8715]]}, "structure_after_r2scan": {"lattice_angstrom": [[11.361, 0.0, 0.0], [0.0, 11.361, 0.0], [0.0, 0.0, 32.117]], "sites_fractional": [["Ge", 0.9804, 0.9772, 0.4388], ["Ge", 0.285, 0.2888, 0.4499], ["Ge", 0.021, 0.4935, 0.4356], ["Ge", 0.2003, 0.7241, 0.4396], ["Ge", 0.5298, 0.0232, 0.4658], ["Ge", 0.7394, 0.2415, 0.4462], ["Ge", 0.5051, 0.4931, 0.4349], ["Ge", 0.7554, 0.7851, 0.4406], ["Ge", 0.1407, 0.3672, 0.393], ["Ge", 0.3867, 0.1157, 0.4054], ["Ge", 0.1187, 0.8736, 0.3932], ["Ge", 0.3784, 0.6395, 0.4014], ["Ge", 0.6338, 0.3689, 0.3952], ["Ge", 0.8739, 0.128, 0.3998], ["Ge", 0.6112, 0.9017, 0.3987], ["Ge", 0.8673, 0.6233, 0.4015], ["Ge", 0.0013, 0.2467, 0.3542], ["Ge", 0.2544, 0.005, 0.3559], ["Ge", 0.9926, 0.7437, 0.3537], ["Ge", 0.2602, 0.5071, 0.3545], ["Ge", 0.4968, 0.2447, 0.3558], ["Ge", 0.7509, 0.0041, 0.3542], ["Ge", 0.5043, 0.7584, 0.3552], ["Ge", 0.7524, 0.5004, 0.3536], ["Ge", 0.125, 0.125, 0.3095], ["Ge", 0.375, 0.375, 0.3095], ["Ge", 0.125, 0.625, 0.3095], ["Ge", 0.375, 0.875, 0.3095], ["Ge", 0.625, 0.125, 0.3095], ["Ge", 0.875, 0.375, 0.3095], ["Ge", 0.625, 0.625, 0.3095], ["Ge", 0.875, 0.875, 0.3095], ["Ge", 0.0, 0.0, 0.2653], ["Ge", 0.25, 0.25, 0.2653], ["Ge", 0.0, 0.5, 0.2653], ["Ge", 0.25, 0.75, 0.2653], ["Ge", 0.5, 0.0, 0.2653], ["Ge", 0.75, 0.25, 0.2653], ["Ge", 0.5, 0.5, 0.2653], ["Ge", 0.75, 0.75, 0.2653], ["Ge", 0.125, 0.375, 0.2211], ["Ge", 0.375, 0.125, 0.2211], ["Ge", 0.125, 0.875, 0.2211], ["Ge", 0.375, 0.625, 0.2211], ["Ge", 0.625, 0.375, 0.2211], ["Ge", 0.875, 0.125, 0.2211], ["Ge", 0.625, 0.875, 0.2211], ["Ge", 0.875, 0.625, 0.2211], ["Ge", 0.0, 0.25, 0.1769], ["Ge", 0.25, 0.0, 0.1769], ["Ge", 0.0, 0.75, 0.1769], ["Ge", 0.25, 0.5, 0.1769], ["Ge", 0.5, 0.25, 0.1769], ["Ge", 0.75, 0.0, 0.1769], ["Ge", 0.5, 0.75, 0.1769], ["Ge", 0.75, 0.5, 0.1769], ["Ge", 0.125, 0.125, 0.1326], ["Ge", 0.375, 0.375, 0.1326], ["Ge", 0.125, 0.625, 0.1326], ["Ge", 0.375, 0.875, 0.1326], ["Ge", 0.625, 0.125, 0.1326], ["Ge", 0.875, 0.375, 0.1326], ["Ge", 0.625, 0.625, 0.1326], ["Ge", 0.875, 0.875, 0.1326], ["Ge", 0.9993, 0.9954, 0.0885], ["Ge", 0.2516, 0.254, 0.0875], ["Ge", 0.9987, 0.5038, 0.0882], ["Ge", 0.257, 0.7433, 0.0901], ["Ge", 0.4993, 0.998, 0.0878], ["Ge", 0.7511, 0.2461, 0.0891], ["Ge", 0.4962, 0.5039, 0.0874], ["Ge", 0.7496, 0.7507, 0.0869], ["Ge", 0.1221, 0.3787, 0.0442], ["Ge", 0.3746, 0.1285, 0.0437], ["Ge", 0.1309, 0.8691, 0.0475], ["Ge", 0.3404, 0.5926, 0.0432], ["Ge", 0.6237, 0.3708, 0.0457], ["Ge", 0.8628, 0.1078, 0.0448], ["Ge", 0.6109, 0.8598, 0.0423], ["Ge", 0.8741, 0.6248, 0.0412], ["Ge", 0.9821, 0.249, 0.0094], ["Ge", 0.2677, 0.9804, 0.0044], ["Ge", 0.0299, 0.731, 0.0018], ["Ge", 0.1587, 0.4794, 0.9769], ["Ge", 0.5218, 0.2303, 0.0004], ["Ge", 0.7121, 0.0083, 0.0006], ["Ge", 0.4506, 0.7459, 0.006], ["Ge", 0.778, 0.4603, 0.0034], ["O", 0.04, 0.0407, 0.4832], ["Si", 0.2829, 0.0824, 0.7782], ["Ta", 0.5565, 0.6011, 0.6606], ["Si", 0.1946, 0.5769, 0.583], ["O", 0.2675, 0.8791, 0.6271], ["O", 0.0825, 0.4069, 0.9353], ["O", 0.2886, 0.8261, 0.9147], ["O", 0.524, 0.9569, 0.8175], ["Si", 0.7585, 0.6691, 0.806], ["Si", 0.3061, 0.3612, 0.5457], ["O", 0.7942, 0.3088, 0.4916], ["O", 0.7103, 0.1533, 0.5875], ["O", 0.728, 0.1246, 0.6682], ["O", 0.1468, 0.3675, 0.7199], ["O", 0.1171, 0.6285, 0.974], ["Si", 0.3549, 0.8402, 0.7454], ["O", 0.7923, 0.7199, 0.9225], ["O", 0.4209, 0.7028, 0.6587], ["O", 0.174, 0.1164, 0.8091], ["O", 0.878, 0.9417, 0.7022], ["O", 0.1377, 0.6599, 0.5483], ["O", 0.6183, 0.1205, 0.9796], ["O", 0.3285, 0.6239, 0.587], ["O", 0.6208, 0.1249, 0.7389], ["O", 0.8643, 0.3892, 0.7147], ["O", 0.5159, 0.517, 0.6116], ["Si", 0.6269, 0.2729, 0.8677], ["O", 0.0722, 0.9568, 0.6593], ["O", 0.4583, 0.6968, 0.9533], ["Si", 0.2505, 0.9627, 0.9084], ["O", 0.9982, 0.9444, 0.8121], ["O", 0.4026, 0.148, 0.7932], ["Si", 0.9239, 0.3362, 0.5126], ["O", 0.5015, 0.5269, 0.8034], ["Ta", 0.7271, 0.0068, 0.7108], ["O", 0.302, 0.941, 0.7759], ["Si", 0.5883, 0.8576, 0.789], ["O", 0.3858, 0.4106, 0.8862], ["O", 0.6716, 0.7556, 0.4864], ["O", 0.9076, 0.0282, 0.8959], ["O", 0.3059, 0.4714, 0.9592], ["O", 0.9107, 0.6459, 0.5893], ["O", 0.7717, 0.3307, 0.6388], ["O", 0.2418, 0.1237, 0.7325], ["O", 0.8923, 0.1376, 0.8301], ["O", 0.5146, 0.8649, 0.9001], ["Si", 0.627, 0.8608, 0.6298], ["Ta", 0.7386, 0.5787, 0.9014], ["O", 0.3676, 0.2609, 0.5741], ["O", 0.1495, 0.7971, 0.4847], ["O", 0.0645, 0.6041, 0.7361], ["Ta", 0.5222, 0.0125, 0.8718], ["O", 0.0651, 0.8316, 0.7283], ["O", 0.5345, 0.1782, 0.8876], ["O", 0.1416, 0.066, 0.576], ["O", 0.4826, 0.7982, 0.7628], ["Si", 0.5826, 0.5198, 0.7592], ["O", 0.2541, 0.2968, 0.5041], ["Si", 0.7847, 0.034, 0.5785], ["O", 0.8789, 0.3511, 0.9893], ["O", 0.4119, 0.4573, 0.5384], ["O", 0.405, 0.2823, 0.7278], ["O", 0.5896, 0.6272, 0.8919], ["Si", 0.1114, 0.2668, 0.9267], ["Ta", 0.0095, 0.4465, 0.7391], ["O", 0.5476, 0.2443, 0.632], ["O", 0.651, 0.7585, 0.8184], ["Si", 0.1235, 0.7243, 0.754], ["Si", 0.9793, 0.6303, 0.633], ["Si", 0.3556, 0.3587, 0.9333], ["Si", 0.4078, 0.2319, 0.6216], ["O", 0.3397, 0.3256, 0.6514], ["O", 0.9947, 0.8287, 0.9586], ["O", 0.023, 0.8739, 0.5444], ["Si", 0.8123, 0.4349, 0.6702], ["O", 0.6282, 0.1451, 0.4631], ["O", 0.0723, 0.2139, 0.8826], ["O", 0.525, 0.6572, 0.5431], ["O", 0.1384, 0.5852, 0.4514], ["O", 0.7563, 0.2325, 0.8848], ["O", 0.6877, 0.9153, 0.7599], ["Si", 0.8808, 0.5867, 0.5448], ["O", 0.4728, 0.3109, 0.9563], ["O", 0.4023, 0.3882, 0.4516], ["O", 0.6063, 0.2546, 0.8183], ["O", 0.9243, 0.5141, 0.655], ["O", 0.6175, 0.4164, 0.8769], ["O", 0.8239, 0.0238, 0.53], ["Si", 0.9787, 0.8069, 0.82], ["Si", 0.8082, 0.1059, 0.8693], ["Si", 0.3843, 0.8399, 0.6512], ["O", 0.6441, 0.906, 0.6779], ["O", 0.2648, 0.7289, 0.7466], ["O", 0.4909, 0.8899, 0.6218], ["Si", 0.6878, 0.2164, 0.6319], ["O", 0.5951, 0.5377, 0.4766], ["O", 0.3572, 0.1011, 0.6322], ["Ta", 0.5289, 0.2352, 0.7646], ["O", 0.1315, 0.9731, 0.8815], ["O", 0.2557, 0.2584, 0.9307], ["O", 0.7412, 0.5887, 0.5374], ["O", 0.7119, 0.9206, 0.5965], ["Ta", 0.8834, 0.8672, 0.9197], ["O", 0.9159, 0.0442, 0.5976], ["O", 0.9983, 0.4127, 0.791], ["O", 0.6491, 0.7204, 0.6354], ["O", 0.1585, 0.1764, 0.6597], ["O", 0.9783, 0.2208, 0.5339], ["O", 0.5172, 0.5771, 0.7195], ["O", 0.0045, 0.3853, 0.4742], ["O", 0.7711, 0.9401, 0.9556], ["O", 0.6979, 0.0151, 0.8681], ["O", 0.8765, 0.8709, 0.4563], ["Ta", 0.0495, 0.0796, 0.845], ["O", 0.2254, 0.0198, 0.9538], ["Ta", 0.1939, 0.0356, 0.6291], ["O", 0.8713, 0.7464, 0.7931], ["Si", 0.4157, 0.7628, 0.9112], ["O", 0.9464, 0.6696, 0.5097], ["O", 0.7397, 0.4933, 0.951], ["O", 0.1173, 0.5968, 0.625], ["Si", 0.4471, 0.5636, 0.5697], ["O", 0.795, 0.5856, 0.8456], ["O", 0.3567, 0.0276, 0.8833], ["O", 0.3882, 0.8865, 0.9953], ["O", 0.9161, 0.4484, 0.5443], ["O", 0.3733, 0.8928, 0.6987], ["Si", 0.0616, 0.7538, 0.5223], ["Si", 0.6325, 0.6362, 0.5105], ["O", 0.0948, 0.7369, 0.8035], ["Ta", 0.4807, 0.5266, 0.8615], ["O", 0.6046, 0.3828, 0.7513], ["Si", 0.9948, 0.8686, 0.6866], ["O", 0.9621, 0.7483, 0.6608], ["O", 0.0492, 0.1916, 0.964], ["O", 0.9451, 0.7969, 0.8693], ["O", 0.2022, 0.4383, 0.5687], ["Ta", 0.2553, 0.2612, 0.6983], ["O", 0.7072, 0.5871, 0.769], ["Ta", 0.9954, 0.0473, 0.5422], ["O", 0.6984, 0.5176, 0.6743], ["O", 0.3912, 0.6625, 0.8744]]}, "definitions": "The barrier for holes is the channel's valence edge less the insulator's, and that for electrons is the insulator's conduction edge less the channel's. By our own rule, the glass's valence edge passes over one filled level for every 20 anions, which in oxides usually puts it 0.2 to 0.7 eV under the highest, and with nitrogen can put it further. Its conduction edge passes over up to as many empty levels that are spread over fewer than ten atoms.", "run_times": ["r²SCAN and HSE06 on the channel's crystal in our DFT code (8 atoms): 44 s on 16 vCPUs (Intel Xeon).", "melt, quench and vibrations of the glass with PET-MAD, 6 runs (107 atoms): 2,480 to 3,565 s each on 4 vCPUs (AMD EPYC).", "r²SCAN relaxation of the glass in our DFT code, 6 runs (107 atoms): 156 to 542 s each on 16 vCPUs (Intel Xeon).", "levels of the glass in our DFT code, once with HSE06 and twice with dielectric-dependent PBE0, 6 runs (107 atoms): 221 to 719 s each on 16 vCPUs (AMD EPYC, Intel Xeon).", "melt and quench of the insulator on the channel with PET-MAD, 10 runs (230 atoms): 543 to 1,361 s each on 16 vCPUs (AMD EPYC, Intel Xeon).", "r²SCAN relaxation of the stack in our DFT code, 10 runs (230 atoms): 227 to 600 s each on 16 vCPUs (AMD EPYC, Intel Xeon)."]}